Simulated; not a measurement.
{"formula": "C18H12N2O2Pt", "space_group": "P2_1/c", "property": "effective masses", "method": {"name": "r²SCAN+rVV10 without spin–orbit coupling or phonons, as the bare bands' conductivity masses, averaged over each edge's carriers at 300 K", "program": "The DFT code and BoltzTraP2 26.3.1"}, "notes": ["A carrier's mass is the harmonic mean over directions.", "The distance to the next band is the least at one k-point, among the states within 0.1 eV of the edge.", "A density-of-states mass gives the effective density of states at 300 K, and can lie under the conductivity mass where a band isn't parabolic.", "Spin–orbit coupling on its heavy atoms can change the masses markedly.", "Values are capped at 50 mₑ. A heavier mass is only rough, and the interpolation's noise can make it far too light.", "Coordinates of k are in the reciprocal axes of the conventional cell."], "caution": "Some of these results are doubtful; see the notes after them.", "structure": {"cell": {"a": 11.287, "b": 4.601, "c": 14.837, "beta": 119.68}, "sites": [["N", "4e", 0.1156, 0.2176, 0.6101], ["H", "4e", 0.0365, 0.2351, 0.2077], ["H", "4e", 0.1945, 0.5963, 0.3358], ["H", "4e", 0.2935, 0.0972, 0.4009], ["H", "4e", 0.3669, 0.6525, 0.8029], ["H", "4e", 0.4583, 0.731, 0.518], ["H", "4e", 0.4648, 0.5854, 0.681], ["Pt", "2a", 0, 0, 0], ["C", "4e", 0.1117, 0.1515, 0.6956], ["C", "4e", 0.2014, 0.553, 0.2668], ["C", "4e", 0.2021, 0.1656, 0.4955], ["C", "4e", 0.2078, 0.0832, 0.5897], ["C", "4e", 0.2949, 0.0365, 0.4719], ["C", "4e", 0.2959, 0.6893, 0.2486], ["C", "4e", 0.3018, 0.6249, 0.1578], ["C", "4e", 0.3882, 0.6702, 0.0392], ["C", "4e", 0.3932, 0.7523, 0.1306], ["O", "4e", 0.1099, 0.1421, 0.9357]], "relaxed_in": "r²SCAN+rVV10", "starting_structure": "a measured one from the Crystallography Open Database"}, "values": {"electron_mass_mₑ": 10, "electron_masses_by_direction_mₑ": {"along b": 8.1, "at 11° from a": 8.7, "at 11° from the normal to the ab plane": 16}, "electron_density_of_states_mass_mₑ": 6.2, "effective_density_of_conduction_states_at_300_K_per_cm3": 3.8e+20, "conduction_bottom_at": "zone-boundary point k = (0.5, 0, 0)", "distance_to_the_next_conduction_band_eV": 0.0, "hole_mass_mₑ": 4.4, "hole_masses_by_direction_mₑ": {"along b": 1.5, "along a": "over 50", "normal to the ab plane": "over 50"}, "hole_density_of_states_mass_mₑ": 8.4, "effective_density_of_valence_states_at_300_K_per_cm3": 6.1e+20, "valence_top_at": "zone-boundary point k = (0.5, 0.5, 0)", "distance_to_the_next_valence_band_eV": 0.0}, "ground_state": {"method": "r²SCAN+rVV10", "program": "dft", "energy_above_hull_meV_per_atom": 208, "magnetic_order": "none"}, "notes_on_the_results": {"notes": ["Holes, whose edge lies at the zone-boundary point k = (0.5, 0.5, 0): 1.48 mₑ along b, 110 along a and 2500 normal to the ab plane, with a harmonic mean of 4.37. Their density-of-states mass, with all bands and valleys, is 8.41 mₑ. Two bands meet at the edge, to within 5 meV.", "HSE06 puts the valence top at zone-boundary point k = (0.5, 0.5, −0.5), so the holes' masses may differ from these.", "The remaining notes are on the crystal's structure and ground state.", "In our tests on crystals of molecules, so narrow a gap in r²SCAN+rVV10 was typically 25 to 40% narrower than HSE06's."], "on_the_method": {"known_error": "We have no test on crystals of molecules or on bands as narrow as its electrons' and holes', whose masses depend strongly on the functional, and whose real carriers often hop as small polarons."}}, "run_times": {"this_property": ["r²SCAN+rVV10 single point with band energies, 6 runs (70 atoms, 16 k-points): from 18 s (bands at 1 k-point) to 2.1 min (bands at 320 k-points) on 16 vCPUs, summing to 6.2 min.", "BoltzTraP2, band interpolation and Boltzmann transport (70 atoms, 6 bands, 338 irreducible k-points): 4 s on 4 vCPUs (Intel Xeon).", "Together these used 99 vCPU-minutes."]}}